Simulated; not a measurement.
{"formula": "Cs2CrH4F10", "space_group": "P2_1/c", "property": "magnetic ordering temperature, exchange couplings and magnons", "method": {"name": "r²SCAN+U (U = 1 eV on Cr) fit to collinear orders' energies, with a classical Monte Carlo", "program": "The DFT code and UppASD 6.0.2", "known_error": "On oxides and fluorides with a U it was mostly too low, and came within a quarter of the measured ordering temperature for 7 of 9 in our first test but only 1 of 11 in a second, where it gave 0.1 to 2 times the measured one, and it was far too high for a ferromagnetic iodide."}, "notes": ["These values belong to the calculated collinear order, which may well not be the real one, and another order would have others.", "The couplings are from the energies of collinear orders, with the relaxed crystal held. 13 runs were made, in cells of up to 68 atoms. The k-meshes have 12 to 24 points.", "The Curie–Weiss temperature is much rougher than an ordering temperature, and can have the wrong sign where couplings compete.", "A coupling's neighbours are the number of such pairs that an atom of its first site has, on average.", "With the same couplings, quantum spins S would have mean-field and Curie–Weiss temperatures (S + 1)/S times as large as these classical ones.", "With a U the couplings and magnons may still be too strong. Classical spins order too low, which can hide that in the temperature.", "The remaining notes are on the crystal's structure and ground state.", "In our tests on five chlorides and bromides, the gap in r²SCAN with a U was up to 1.5 eV too narrow. We have tested no fluoride, whose gap may be several eV too narrow.", "r²SCAN+U can choose the wrong magnetic order, or give one to a crystal that really has none."], "caution": "The crystal's structure or ground state is in some doubt; see the notes after the results.", "structure": {"cell": {"a": 7.648, "b": 6.957, "c": 10.368, "beta": 115.69}, "sites": [["Cs", "4e", 0.3632, 0.2193, 0.8347], ["Cr", "2a", 0, 0, 0], ["H", "4e", 0.1755, 0.6, 1.0022], ["H", "4e", 0.2221, 0.6996, 0.7661], ["F", "4e", 0.02, 0.7446, 0.4454], ["F", "4e", 0.047, 0.5876, 0.6834], ["F", "4e", 0.2564, 0.0314, 0.0605], ["F", "4e", 0.2779, 0.5072, 0.0378], ["F", "4e", 0.3436, 0.7335, 0.3195]], "relaxed_in": "r²SCAN+U (U = 1 eV on Cr)", "starting_structure": "a calculated one from the Materials Project"}, "values": {"curie_temperature_K": 0.2, "mean_field_temperature_K": 0.27, "curie_weiss_temperature_K": 0.27, "model_keeps_the_order": true, "magnon_bandwidth_meV": 0.13, "spin_wave_stiffness_meV_Å2": 0.49, "exchange_stiffness_pJ_per_m": 0.0, "mean_spins_with_what_they_induce_μB": {"Cr": 2.0}, "chief_couplings": [{"pair": "Cr–Cr", "distance_Å": 6.24, "neighbours": 4, "J_meV": 0.01}, {"pair": "Cr–Cr", "distance_Å": 6.96, "neighbours": 2, "J_meV": 0.0}, {"pair": "Cr–Cr", "distance_Å": 7.65, "neighbours": 2, "J_meV": 0.0}, {"pair": "Cr–Cr", "distance_Å": 7.94, "neighbours": 4, "J_meV": 0.0}]}, "ground_state": {"method": "r²SCAN+U", "program": "dft", "energy_above_hull_meV_per_atom": 0, "magnetic_order": "ferromagnetic", "kind_of_order_is_decided_in_this_method": false}, "notes_on_the_results": {"notes": ["They are fitted to E = −Σ J e·e over pairs of unit vectors, so a positive J favours parallel spins. There are 4 couplings, out to 7.9 Å, which take in those of longer bonds. The fit misses the energies by 0.00 meV per spin, where those energies span 0.07 meV per spin.", "All of one atom's couplings add up to: Cr +0.07 meV.", "In the model this order is stable against every small turn, so no spiral, canting or other order lies lower.", "The magnons are from linear spin-wave theory without anisotropy. Their stiffness is the geometric mean of three principal values that run from 0.34 to 0.75 meV Å².", "The remaining notes are on the crystal's structure and ground state.", "The magnetic order is undecided, since the lowest states are too close to rank with confidence."]}, "run_times": {"this_property": ["r²SCAN+U single point, 13 runs (spin-polarised): from 14 s (34 atoms, 24 k-points) to 37 s (68 atoms, 12 k-points) on 16 vCPUs, summing to 5.5 min.", "UppASD, classical Heisenberg Monte Carlo temperature scan with the model's ground state and spin waves (2 spins and 12 couplings per cell, supercells of some thousands of spins): 15 s on 16 vCPUs (Intel Xeon).", "Together these used 91 vCPU-minutes."]}}